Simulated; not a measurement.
{"formula": "BiZrTaO6", "space_group": "P-31c", "property": "orbital make-up of the electronic states", "method": {"name": "r²SCAN, with Löwdin's projections of the states", "program": "our DFT code", "known_error": "In our tests on 61 crystals, our DFT code and VASP agreed within 0.05 eV on a centre and 1 point on a share nine times in ten, but another choice of orbitals often changes a share by 10 to 60% of itself, and typically moves a centre by 0.1 eV, or by 0.3 for an early metal's d and 0.7 for a metal's p."}, "notes": ["Our DFT code projects the states on free atoms' orbitals, made orthogonal by Löwdin's method, and our own script averages over energy, so counts and shares are approximate.", "A shell's centre is the mean energy of the middle 80% of its filled states, over all its element's atoms, and its marks are the means around their 10% and 90% points. Its count includes its share of the bonds, so a formally empty shell has one too.", "What a shell has below the lowest energy that is counted, as in the 2s bands of N, O and F, is left out, so its count can be short.", "Energies are from the valence-band top, and states are counted down to −12 eV, or −17 for Bi 6s. A shell may have gaps between its marks, so its centre is a mean and needn't be a level. Weight in a distant band can pull a mark far out, and the centre too.", "The shares of the highest filled and the lowest empty state are means over any states that are degenerate with them. Those within 0.3 eV can differ, since a flatter band nearby can outweigh that state.", "The rest of the states lies in shells that aren't named, such as most elements' outer s, or in no orbital, as between the atoms. Most metals' empty p shells aren't projected on, so their neighbours' counts and shares take in part of that weight.", "These states are calculated without spin–orbit coupling, which would split Bi 6p and Ta 5d.", "The remaining notes are on the crystal's structure and ground state.", "With spin–orbit coupling a gap in r²SCAN is usually too narrow, so it needn't be nearer the real one than the gap without."], "structure": {"cell": {"a": 5.421, "c": 9.769}, "sites": [["Bi", "2b", 0, 0, 0], ["Zr", "2c", "1/3", "2/3", 0.25], ["Ta", "2d", "2/3", "1/3", 0.25], ["O", "12i", 0.0146, 0.3706, 0.639]], "relaxed_in": "r²SCAN", "starting_structure": "a calculated one from the Alexandria database"}, "values": {"filled_shells": {"Bi 6s": {"electrons_per_atom": 1.8, "centre_eV": -8.68, "lower_mark_eV": -10.1, "upper_mark_eV": -1.2}, "Bi 6p": {"electrons_per_atom": 1.1, "centre_eV": -4.67, "lower_mark_eV": -5.7, "upper_mark_eV": -2.6}, "Zr 4d": {"electrons_per_atom": 1.7, "centre_eV": -4.14, "lower_mark_eV": -5.6, "upper_mark_eV": -2.2}, "Ta 5d": {"electrons_per_atom": 2.3, "centre_eV": -4.6, "lower_mark_eV": -5.6, "upper_mark_eV": -2.9}, "O 2p": {"electrons_per_atom": 4.9, "centre_eV": -3.25, "lower_mark_eV": -5.3, "upper_mark_eV": -1.6}}, "shares_within_0.3_eV_of_the_valence_band_top_percent": {"O 2p": 79, "Bi 6s": 17, "the rest": 2}, "shares_within_0.3_eV_of_the_conduction_band_bottom_percent": {"Ta 5d": 40, "Bi 6p": 33, "Zr 4d": 12, "O 2p": 9, "the rest": 5}, "shares_of_the_highest_filled_state_percent": {"O 2p": 80, "Bi 6s": 18, "the rest": 2}, "shares_of_the_lowest_empty_state_percent": {"Ta 5d": 42, "Bi 6p": 34, "Zr 4d": 12, "O 2p": 7, "the rest": 4}}, "ground_state": {"method": "r²SCAN", "program": "our DFT code", "energy_above_hull_meV_per_atom": 77, "magnetic_order": "none"}, "notes_on_the_results": {"notes": ["The remaining notes are on the crystal's structure and ground state.", "Without spin–orbit coupling, a wide gap in r²SCAN of an oxide of Bi is typically within about 10% of the measured edge of absorption."]}, "run_times": {"this_property": ["Our DFT code, r²SCAN single point with density of states (18 atoms, 108 k-points, 864-point k-mesh for the density of states): 16 s on 16 vCPUs (AMD EPYC)."]}}